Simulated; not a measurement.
{"formula": "La2MgIr3Sn4", "space_group": "P-4m2", "property": "orbital make-up of the electronic states", "method": {"name": "r²SCAN, with Löwdin's projections of the states", "program": "our DFT code", "known_error": "In our tests on 61 crystals, our DFT code and VASP agreed within 0.05 eV on a centre and 1 point on a share nine times in ten, but another choice of orbitals often changes a share by 10 to 60% of itself, and typically moves a centre by 0.1 eV, or by 0.3 for an early metal's d and 0.7 for a metal's p."}, "notes": ["Our DFT code projects the states on free atoms' orbitals, made orthogonal by Löwdin's method, and our own script averages over energy, so counts and shares are approximate.", "A shell's centre is the mean energy of the middle 80% of its filled states, over all its element's atoms, and its marks are the means around their 10% and 90% points. Its count includes its share of the bonds, so a formally empty shell has one too.", "Energies are from the Fermi level, and states are counted down to −12 eV, or −17 for La 5d, Sn 5s and Sn 5p. A shell may have gaps between its marks, so its centre is a mean and needn't be a level. Weight in a distant band can pull a mark far out, and the centre too.", "Densities of states are of both spins, and are converged to about 5%, except beside narrow peaks and in dips. Those at the Fermi level are averaged over about 0.1 eV, so beside a steep edge they take in its tail.", "The rest of the states lies in shells that aren't named, such as most elements' outer s, or in no orbital, as between the atoms. Most metals' empty p shells aren't projected on, so their neighbours' counts and shares take in part of that weight.", "The d shell of La is wide enough to take in part of the neighbours' states, so its weight in the filled states and at the Fermi level can be too high.", "The f shell of La is empty in the free atom, so its count is mixed in from other states, and its weight in the filled states and at the Fermi level depends much on the projection.", "These states are calculated without spin–orbit coupling, which would split Ir 5d and Sn 5p."], "structure": {"cell": {"a": 4.499, "c": 11.241}, "sites": [["La", "2g", 0, 0.5, 0.2607], ["Mg", "1a", 0, 0, 0], ["Ir", "1b", 0.5, 0.5, 0], ["Ir", "2g", 0, 0.5, 0.627], ["Sn", "1c", 0.5, 0.5, 0.5], ["Sn", "1d", 0, 0, 0.5], ["Sn", "2g", 0, 0.5, 0.8589]], "relaxed_in": "r²SCAN", "starting_structure": "a calculated one from the Alexandria database"}, "values": {"filled_shells": {"La 5d": {"electrons_per_atom": 2.1, "centre_eV": -2.26, "lower_mark_eV": -6.8, "upper_mark_eV": -0.3}, "La 4f": {"electrons_per_atom": 0.2, "centre_eV": -1.63, "lower_mark_eV": -4.4, "upper_mark_eV": -0.2}, "Ir 5d": {"electrons_per_atom": 8.2, "centre_eV": -2.38, "lower_mark_eV": -4.2, "upper_mark_eV": -0.9}, "Sn 5s": {"electrons_per_atom": 1.4, "centre_eV": -7.9, "lower_mark_eV": -9.7, "upper_mark_eV": -3.7}, "Sn 5p": {"electrons_per_atom": 2.8, "centre_eV": -3.08, "lower_mark_eV": -5.8, "upper_mark_eV": -0.6}}, "states_at_the_fermi_level_per_eV_per_atom": 0.59, "mean_states_per_eV_per_atom_in_ranges_from_the_fermi_level": {"−1.5 to 0 eV": 0.69, "−0.3 to 0 eV": 0.61, "0 to 0.3 eV": 0.53, "0 to 1.5 eV": 0.4}, "shares_at_the_fermi_level_percent": {"Ir 5d": 34, "Sn 5p": 30, "La 5d": 24, "La 4f": 3, "Sn 5s": 2, "the rest": 7}, "states_at_the_fermi_level_per_eV_per_atom_of_its_element": {"La 5d": 0.72, "La 4f": 0.094, "Ir 5d": 0.67, "Sn 5s": 0.028, "Sn 5p": 0.44}}, "ground_state": {"method": "r²SCAN", "program": "our DFT code", "energy_above_hull_meV_per_atom": 64, "magnetic_order": "none"}, "notes_on_the_results": {"notes": ["Within 1.5 eV of the Fermi level the density of states, per eV and atom and averaged over about 0.1 eV, is highest (0.82) at −0.60 eV. Within 1.5 eV of the Fermi level it is lowest (0.28) at +1.15 eV."]}, "run_times": {"this_property": ["Our DFT code, r²SCAN single point with density of states (10 atoms, 256 k-points, 1,350-point k-mesh for the density of states): 35 s on 16 vCPUs (AMD EPYC)."]}}